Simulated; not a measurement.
{"material": "amorphous SiO₂/largely crystalline HfO₂ with an oxide layer of 75% Li and 25% Mo", "family": "dipole layers between amorphous silica and largely crystalline hafnia", "design": {"dopant": "Mo", "codopant": "Li", "share": 75}, "added_cations_1e14_per_cm2": {"Li": 5.44, "Mo": 1.81}, "method": "Learned potentials made this structure. NEP89 quenched the two films, and PET-MAD relaxed them, and then, with every mass set to 25 u, melted the middle of the stack at 5000 K, held it at 3200 K for 4.5 ps, cooled it to 1400 K in 9 ps and then to 100 K, and relaxed it. r²SCAN at 500 eV (PAW, Γ point, dipole correction) then relaxed it for up to 12 steps, towards 0.12 eV/Å. Atoms tagged 0 stayed where the potentials put them, and those tagged 2 moved as one body. The undoped stacks' and crystalline oxides' values were calculated beforehand in the DFT code, with the same PAW files. A threshold shift is the vacuum step of a blank, which is the same stack with a layer of HfO₂, less this stack's.", "check_against_measurements": "This method missed its check: for six elements, differences between mean shifts were 0.32 V off, where 0.25 was allowed and predicting no change gives 0.44. That supports a large change's direction, and not its size. The other quantities are unchecked. No measured shift was compared for Li. No measured shift was compared for Mo.", "limits": "There is no silicon channel, gate metal or fixed charge, and the layer was put at the interface by hand. The potentials have no explicit long-range electrostatics. PET-MAD's energies favour large dipoles more than r²SCAN's do, so it probably exaggerates differences between layers. The slab's free faces can set its gap. The melt's height is fixed by an assumed volume for each oxide, which the added thickness mostly repeats.", "note": "This is one small glass. Its step scatters from glass to glass by 0.6 to 1.2 V, depending on the layer, so only the mean of many is a prediction. A state's shares are as the DFT code divides it among the atoms, and another division would give other shares.", "zero_of_the_shifts": "The blank only adds HfO₂ to HfO₂, which should shift nothing, yet its vacuum step lies 0.26 ± 0.05 V from that of the stack with no layer, for an unknown cause. So the zero of these shifts is unsure by about that much, and those from the blank were mostly more negative than the measured ones.", "threshold_shift_of_all_cells_V": {"mean": -0.818, "standard_error": 0.082, "cells": 128, "mean_from_the_stack_with_no_layer": -0.553}, "r2SCAN": {"vacuum_step_hafnia_less_silica_eV": -1.053, "slab_gap_eV": 3.053, "highest_filled_state_shares": {"Si": 0.0, "O": 0.93, "Hf": 0.06, "Mo": 0.0, "Li": 0.0}, "lowest_empty_state_shares": {"Si": 0.0, "O": 0.39, "Hf": 0.04, "Mo": 0.55, "Li": 0.02}, "threshold_shift_V": -1.039, "largest_force_left_eV_per_angstrom": 0.274, "dopants": {"Li": {"effective_coordination_number": 3.31, "oxygen_bond_angstrom": 1.957, "share_of_its_oxygens_on_Si": 0.3, "share_of_its_oxygens_on_Hf": 0.55}, "Mo": {"effective_coordination_number": 3.86, "oxygen_bond_angstrom": 1.77, "share_of_its_oxygens_on_Si": 0.0, "share_of_its_oxygens_on_Hf": 0.38}}, "Si_O_Si_bridges": 45, "oxygens_on_one_Si": 6, "O_O_bonds": 0}, "structure_from_the_learned_potentials": {"cell_angstrom": [10.5, 10.5, 28.0], "elements": "Si O Si Si Si O O O O Si O O Si O O O O O Si O O Si O O Si Si O Si O Si O O O O Si O O Si O Si O O O Si Si O Si Si Si O Si O O O Si O O O O O O O O Si O O O O O Si O O O Hf Hf Hf Hf Hf Hf O Hf O Hf O O O O O Hf Hf O O O O Hf O O O Hf O O O O O Hf O O O O Hf Hf Hf Hf O O O O O O O O Hf O Hf O O O Hf O O O O Hf O O O O Hf O Hf O O Hf O O Mo O O Li Li O Li Li O O Mo O O O Li Li", "tags": "11110110001110111110001100100110001001000111100100111100011001000011011112122121111121212221122221111212121121221211221111211221112211222222122211111111111111111", "positions_angstrom": [[9.227, 8.446, 11.787], [8.729, 9.963, 11.706], [6.477, 7.489, 13.01], [2.108, 7.007, 9.411], [8.864, 7.868, 6.32], [10.221, 1.518, 12.147], [1.191, 5.699, 9.645], [5.533, 2.681, 6.658], [7.373, 4.471, 6.018], [2.384, 2.802, 8.873], [5.77, 1.746, 10.181], [9.441, 4.275, 10.263], [5.078, 4.892, 11.793], [10.433, 10.126, 8.548], [4.47, 9.94, 10.304], [8.87, 1.266, 9.785], [9.253, 7.775, 10.311], [3.234, 1.681, 9.668], [7.88, 7.509, 9.389], [9.747, 3.645, 5.369], [7.304, 3.575, 8.462], [9.928, 2.061, 5.749], [6.008, 6.084, 12.322], [0.284, 8.468, 12.396], [4.35, 5.27, 8.778], [6.373, 3.944, 7.168], [2.281, 7.695, 10.856], [0.784, 9.171, 7.536], [3.167, 4.187, 8.658], [2.244, 4.315, 13.009], [0.967, 4.562, 12.016], [6.188, 0.344, 5.639], [8.029, 0.079, 7.484], [1.421, 7.861, 8.222], [0.54, 4.442, 10.451], [2.064, 2.247, 7.41], [4.922, 0.519, 7.992], [6.01, 1.947, 11.77], [10.311, 8.581, 6.399], [8.949, 4.845, 6.15], [3.718, 6.763, 8.857], [2.471, 7.502, 13.635], [8.075, 7.729, 12.717], [8.47, 4.608, 8.999], [4.606, 0.864, 9.514], [1.906, 10.106, 6.853], [2.13, 1.106, 6.277], [8.889, 1.025, 11.398], [5.07, 1.144, 6.491], [5.334, 5.141, 7.509], [4.477, 9.827, 11.95], [5.443, 8.677, 12.514], [5.011, 0.803, 12.478], [7.652, 5.897, 9.442], [7.746, 10.481, 5.878], [3.649, 1.097, 5.693], [9.071, 6.394, 5.645], [5.07, 4.949, 10.182], [5.597, 3.422, 12.262], [9.815, 1.931, 7.378], [0.899, 1.515, 5.278], [2.899, 9.652, 12.319], [9.45, 4.824, 7.707], [9.256, 0.728, 8.317], [8.181, 7.773, 7.805], [7.981, 8.925, 5.439], [3.554, 5.026, 12.356], [4.892, 5.284, 15.141], [8.751, 1.072, 5.161], [1.931, 8.299, 12.344], [6.637, 8.281, 9.906], [1.119, 3.081, 9.8], [1.721, 1.31, 19.261], [6.978, 9.24, 22.409], [3.302, 6.492, 15.202], [8.728, 6.656, 21.31], [5.225, 1.404, 21.308], [3.389, 1.962, 18.363], [5.225, 6.653, 21.312], [7.571, 1.735, 12.046], [6.611, 3.052, 18.465], [3.488, 8.092, 16.593], [0.096, 7.57, 18.208], [5.641, 9.235, 18.33], [1.724, 0.035, 22.779], [8.268, 3.861, 18.964], [10.48, 5.247, 20.831], [1.745, 6.682, 19.175], [10.477, 9.243, 22.41], [1.725, 6.654, 21.315], [10.473, 10.496, 20.826], [3.338, 0.062, 17.514], [9.083, 9.225, 18.447], [3.474, 10.492, 20.824], [10.477, 3.99, 22.412], [6.977, 2.517, 21.02], [1.724, 2.841, 22.836], [4.707, 3.813, 18.444], [10.096, 4.465, 18.888], [2.026, 0.199, 14.619], [8.38, 1.457, 14.794], [8.728, 8.092, 22.837], [0.376, 2.839, 15.034], [5.225, 0.033, 22.781], [3.359, 5.331, 18.708], [10.477, 7.773, 21.02], [0.605, 7.928, 16.258], [6.201, 7.315, 14.6], [8.724, 0.033, 22.785], [3.739, 8.726, 18.587], [8.727, 1.405, 21.31], [3.477, 9.24, 22.408], [1.774, 9.622, 16.317], [1.726, 8.094, 22.839], [7.108, 1.258, 17.366], [8.301, 5.588, 15.005], [6.978, 10.49, 20.824], [3.475, 7.766, 21.023], [6.833, 6.727, 17.072], [9.212, 6.446, 19.156], [2.752, 5.468, 16.803], [7.338, 10.141, 18.794], [10.476, 2.524, 21.017], [0.934, 1.578, 13.713], [4.619, 6.888, 19.048], [6.977, 7.767, 21.021], [8.723, 5.282, 22.782], [1.369, 3.829, 16.531], [8.667, 1.183, 19.264], [0.192, 0.29, 16.643], [5.226, 2.841, 22.834], [3.472, 5.24, 20.828], [0.0, 0.517, 18.589], [5.321, 1.489, 19.191], [6.974, 5.241, 20.826], [3.475, 2.518, 21.021], [5.224, 5.282, 22.784], [3.475, 3.989, 22.412], [8.728, 2.841, 22.838], [1.723, 1.406, 21.306], [1.922, 3.867, 18.695], [5.226, 8.092, 22.835], [6.976, 3.988, 22.41], [1.726, 5.284, 22.791], [1.395, 9.209, 18.465], [6.883, 0.996, 15.535], [6.648, 3.934, 16.59], [5.438, 1.842, 14.979], [5.843, 8.351, 16.381], [4.691, 3.536, 15.918], [10.436, 2.721, 17.701], [9.706, 1.928, 16.162], [3.76, 1.379, 14.218], [3.017, 2.632, 16.523], [2.481, 2.698, 13.155], [6.744, 5.646, 15.757], [2.002, 4.943, 14.497], [0.07, 5.416, 17.17], [6.702, 9.787, 15.472], [10.079, 6.364, 15.497], [5.01, 8.347, 9.3]]}, "structure_after_r2SCAN": {"cell_angstrom": [10.5, 10.5, 28.0], "elements": "Si O Si Si Si O O O O Si O O Si O O O O O Si O O Si O O Si Si O Si O Si O O O O Si O O Si O Si O O O Si Si O Si Si Si O Si O O O Si O O O O O O O O Si O O O O O Si O O O Hf Hf Hf Hf Hf Hf O Hf O Hf O O O O O Hf Hf O O O O Hf O O O Hf O O O O O Hf O O O O Hf Hf Hf Hf O O O O O O O O Hf O Hf O O O Hf O O O O Hf O O O O Hf O Hf O O Hf O O Mo O O Li Li O Li Li O O Mo O O O Li Li", "tags": "11110110001110111110001100100110001001000111100100111100011001000011011112122121111121212221122221111212121121221211221111211221112211222222122211111111111111111", "positions_angstrom": [[9.134, 8.452, 11.824], [8.784, 9.997, 11.704], [6.295, 7.569, 12.961], [2.097, 6.986, 9.392], [8.864, 7.868, 6.32], [10.169, 1.625, 12.202], [1.166, 5.686, 9.578], [5.533, 2.681, 6.658], [7.373, 4.471, 6.018], [2.384, 2.802, 8.873], [5.768, 1.755, 10.127], [9.426, 4.284, 10.259], [5.076, 4.9, 11.745], [10.433, 10.126, 8.548], [4.389, 9.941, 10.22], [8.886, 1.284, 9.788], [9.157, 7.755, 10.364], [3.224, 1.694, 9.677], [7.835, 7.505, 9.379], [9.747, 3.645, 5.369], [7.304, 3.575, 8.462], [9.928, 2.061, 5.749], [5.961, 6.126, 12.283], [0.194, 8.378, 12.434], [4.35, 5.27, 8.778], [6.373, 3.944, 7.168], [2.214, 7.665, 10.842], [0.784, 9.171, 7.536], [3.167, 4.187, 8.658], [2.224, 4.38, 12.964], [0.936, 4.675, 11.995], [6.188, 0.344, 5.639], [8.029, 0.079, 7.484], [1.421, 7.861, 8.222], [0.527, 4.457, 10.438], [2.064, 2.247, 7.41], [4.922, 0.519, 7.992], [5.965, 1.952, 11.72], [10.311, 8.581, 6.399], [8.949, 4.845, 6.15], [3.718, 6.763, 8.857], [2.491, 7.604, 13.579], [7.897, 7.865, 12.758], [8.463, 4.613, 8.995], [4.586, 0.878, 9.492], [1.906, 10.106, 6.853], [2.13, 1.106, 6.277], [8.889, 1.062, 11.407], [5.07, 1.144, 6.491], [5.334, 5.141, 7.509], [4.321, 9.87, 11.853], [5.281, 8.712, 12.378], [4.88, 0.843, 12.363], [7.624, 5.895, 9.416], [7.746, 10.481, 5.878], [3.649, 1.097, 5.693], [9.071, 6.394, 5.645], [5.12, 4.944, 10.141], [5.608, 3.44, 12.213], [9.815, 1.931, 7.378], [0.899, 1.515, 5.278], [2.746, 9.703, 12.186], [9.45, 4.824, 7.707], [9.256, 0.728, 8.317], [8.181, 7.773, 7.805], [7.981, 8.925, 5.439], [3.532, 5.02, 12.224], [5.015, 5.109, 14.877], [8.751, 1.072, 5.161], [1.84, 8.319, 12.293], [6.584, 8.29, 9.856], [1.12, 3.093, 9.806], [1.755, 1.696, 19.025], [7.013, 9.608, 22.199], [3.608, 6.704, 14.977], [8.763, 7.023, 21.1], [5.26, 1.772, 21.098], [3.523, 2.036, 18.186], [5.26, 7.021, 21.101], [7.506, 1.676, 12.036], [6.814, 3.172, 18.354], [3.449, 8.315, 16.385], [0.116, 7.993, 18.058], [5.675, 9.378, 18.081], [1.759, 0.402, 22.569], [8.314, 4.249, 18.807], [10.516, 5.615, 20.621], [1.925, 7.219, 18.925], [10.512, 9.61, 22.2], [1.76, 7.022, 21.105], [10.508, 10.864, 20.616], [3.442, 0.252, 17.338], [9.094, 9.628, 18.231], [3.509, 10.859, 20.614], [10.512, 4.358, 22.202], [7.012, 2.885, 20.81], [1.759, 3.208, 22.625], [4.874, 3.976, 18.333], [10.155, 4.854, 18.682], [2.102, 0.394, 14.445], [8.496, 1.675, 14.631], [8.762, 8.459, 22.627], [0.353, 3.307, 14.947], [5.26, 0.4, 22.57], [3.532, 5.5, 18.536], [10.512, 8.14, 20.81], [0.475, 8.327, 16.095], [5.726, 7.42, 14.502], [8.759, 0.401, 22.574], [3.722, 8.84, 18.357], [8.762, 1.772, 21.1], [3.512, 9.608, 22.198], [1.775, 9.884, 16.135], [1.761, 8.462, 22.628], [7.076, 1.32, 17.078], [8.159, 5.856, 14.771], [7.013, 10.858, 20.614], [3.51, 8.134, 20.812], [6.538, 6.678, 16.896], [9.247, 6.831, 18.953], [3.035, 5.733, 16.616], [7.276, 10.39, 18.621], [10.511, 2.892, 20.807], [0.736, 1.748, 13.88], [4.704, 7.122, 18.903], [7.012, 8.135, 20.811], [8.758, 5.65, 22.572], [1.491, 4.227, 16.372], [8.561, 1.603, 19.005], [0.266, 0.759, 16.311], [5.261, 3.208, 22.624], [3.507, 5.607, 20.618], [-0.013, 0.989, 18.28], [5.462, 1.611, 19.002], [7.009, 5.609, 20.616], [3.51, 2.885, 20.811], [5.259, 5.649, 22.574], [3.51, 4.356, 22.202], [8.763, 3.209, 22.627], [1.758, 1.774, 21.096], [1.838, 4.41, 18.551], [5.262, 8.459, 22.625], [7.011, 4.356, 22.2], [1.761, 5.651, 22.581], [1.333, 9.672, 18.211], [6.967, 1.097, 15.259], [6.913, 3.884, 16.407], [5.482, 1.907, 14.72], [5.973, 8.513, 16.188], [4.663, 3.43, 15.601], [10.448, 3.054, 17.581], [9.537, 2.581, 16.023], [3.689, 1.47, 13.919], [3.04, 2.872, 16.463], [2.337, 2.762, 13.143], [6.687, 5.545, 15.625], [2.185, 5.109, 14.421], [0.131, 5.765, 16.941], [6.852, 9.892, 15.064], [9.99, 6.736, 15.366], [4.967, 8.365, 9.233]]}, "run_times": ["melt and quench of 2 cells with the learned potential PET-MAD, 64 runs (161 atoms): 2,026 to 5,312 s each on 4 vCPUs (AMD EPYC, Intel Xeon).", "r²SCAN relaxation, 128 runs (161 atoms): 101 to 1,311 s each on 16 vCPUs (AMD EPYC, Intel Xeon).", "HSE06 single point, 4 runs (161 atoms): 416 to 1,036 s each on 16 vCPUs (AMD EPYC, Intel Xeon)."]}